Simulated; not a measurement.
{"formula": "Cs2Ni3S4", "space_group": "P6_3/mmc", "property": "point defect", "of": {"defect": "K on Cs's site"}, "method": {"name": "r²SCAN+rVV10 supercell at one k-point, searched from several starting structures in PBEsol, corrected for its size, and set against HSE06's band edges", "program": "VASP 6.6.1, with our DFT code for the band edges and the permittivity, and pydefect 0.10.1 for the correction"}, "notes": ["Charges from +2 to −2 were calculated, in a supercell of 54 atoms whose images lie 10.1 Å apart. There, at one mean-value k-point, away from Γ, VASP relaxed 15 defect structures with PBEsol, and then, with r²SCAN+rVV10, the best at each charge that the defect held. A relaxation stops, often at its first step in the second functional, once it is predicted to gain under 4 meV more in the first or 8 meV in the second, and that gain is counted. One that runs out of steps may have up to 50 meV left. The size correction (after Kumagai and Oba) uses a static permittivity of 6.4 to 8.9 by axis.", "An electron that might trap itself beside it wasn't sought. Only the nearest neighbours are listed, so longer bonds may be left out.", "The remaining notes are on the crystal's structure and ground state.", "The gap in r²SCAN+rVV10 is typically 20 to 30% too narrow, by our tests."], "caution": "Some of these results are doubtful; see the notes after them.", "values": {"stable_charges": null, "transition_levels": null, "formation_energy_with_fermi_level_at_valence_band_top_eV": null, "formation_energy_with_fermi_level_in_mid_gap_eV": null}, "structure": {"cell": {"a": 5.81, "c": 14.951}, "sites": [["Cs", "4f", "1/3", "2/3", 0.0877], ["Ni", "6h", 0.8337, 0.6674, 0.25], ["S", "4e", 0, 0, 0.1548], ["S", "4f", "1/3", "2/3", 0.6548]], "relaxed_in": "r²SCAN+rVV10", "starting_structure": "a calculated one from the Materials Project"}, "ground_state": {"method": "r²SCAN+rVV10", "program": "our DFT code", "energy_above_hull_meV_per_atom": 0, "magnetic_order": "none"}, "notes_on_the_results": {"notes": ["The band edges are HSE06's, by our DFT code, 2.4 eV apart. Aligned by the mean electrostatic potential, HSE06's valence-band top lies 0.76 eV below r²SCAN+rVV10's, and its conduction-band bottom 0.53 eV above r²SCAN+rVV10's, whose gap is 1.09 eV with the supercell's settings. Unless it is said below, a deep level stays put while those edges move, so its depth changes by that edge's shift.", "The defect's levels aren't settled, since the search for a trapped hole found only one that has at most a quarter of its orbital on any one atom, and whose depth this method can't give.", "What follows is what came out all the same, and none of it is settled. The states that are counted give no level in the gap.", "At a charge of 0, it has 7 S at 3.40 to 3.95 Å, 6 Ni at 3.56 Å and 3 Cs at 4.45 Å, where Cs had 7 S at 3.50 to 3.63 Å, 6 Ni at 3.79 Å and 3 Cs at 4.26 Å, and lies 0.4 Å off the site.", "Formation energy, not settled: 0.16 eV with the Fermi level in mid-gap (0.16 eV at the valence-band top and 0.16 eV at the conduction-band bottom), under the conditions of growth that favour the defect most, with chemical potentials, counted from the elements at 0 K, of −1.31 eV for K and −1.49 eV for Cs, in equilibrium with solid K₂Ni₃S₄ from the Materials Project.", "Not every starting structure settled in the search for a distortion that traps a hole at a charge of 0, so a lower state at a charge of +1 may have been missed.", "These further numbers aren't settled. At a charge of +1 the search for a trapped hole found one that is bound by 0.15 eV, but only 19% of it lies on its leading atom. The distortion that traps the hole costs 0.17 eV, so that its light would peak at 2.07 eV.", "Another form of this crystal is 3 meV per atom lower, so this one may be unstable to a distortion that this supercell can't hold."], "on_the_method": {"known_error": "This sort of defect wasn't checked systematically, but donors' levels deeper than 0.1 eV were 0.4 eV from measured ones on average, and anion vacancies' 0.6 eV; formation energies were 0.5 eV off for Schottky and Frenkel pairs, nearly all in halides, and a like calculation of neutral oxygen vacancies was 0.8 eV off."}}, "run_times": {"this_property": ["Our DFT code, r²SCAN single point, 2 runs (18 atoms): 14 s (32 k-points) and 19 s (147 k-points) on 4 vCPUs (AMD EPYC).", "Our DFT code, r²SCAN single point with band energies, 3 runs (18 atoms, 32 k-points): from 10 s (bands at 33 k-points) to 11 s (bands at 42 k-points) on 16 vCPUs (AMD EPYC), summing to 31 s.", "Our DFT code, HSE06 single point with band energies (18 atoms, 50 k-points, bands at 3 k-points): 3.4 min on 16 vCPUs (AMD EPYC).", "Our DFT code, r²SCAN single point with band energies (18 atoms, 50 k-points, bands at 4 k-points): 12 s on 4 vCPUs (AMD EPYC).", "Our DFT code, r²SCAN DFPT Γ-point phonons, permittivity and Born charges with their ground state (18 atoms, 81 k-points, further k-points of its own for the field's response): 85 s on 16 vCPUs (AMD EPYC).", "pydefect, finite-size charge corrections, 18 runs: 2 to 3 s each on 4 vCPUs (AMD EPYC), summing to 48 s.", "Its runs, timed or not, include those on the perfect crystal, and any on an element, but not those behind its hull of competing phases."]}}